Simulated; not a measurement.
{"material": "amorphous As₃₆Ge₂₈S₃₆", "nominal_atomic_percent": {"As": 36.0, "Ge": 28.0, "S": 36.0}, "how_its_cells_were_made": "A learned potential (a NEP) cooled 6 melts of about 100 atoms (starting temperature 1200 K) at 0.7 K/ps, under 0.3 GPa, and another, PET-MAD, annealed them. VASP, in r²SCAN+rVV10 without spin, then relaxed each glass's atoms and volume at 0 K. The melts were cooled under a load, which was chosen to bring six trial glasses near their measured densities. So fast a quench leaves more disorder than a real glass has, and the composition may really crystallise or unmix.", "cells": 6, "density": {"method": "The volume that VASP's r²SCAN+rVV10 gave after the learned potential's quench.", "known_error": "It was about 4% under the measured density in 32 chalcogenide glasses and films.", "g_per_cm3": 3.87}, "thermal_conductivity": {"method": "Calculated by the harmonic theory of Allen and Feldman, in r²SCAN+rVV10 without spin, by our plane-wave PAW DFT code. That relaxed each cell's atoms again at its volume, to 0.003 eV/Å, and found its force constants by perturbation theory, at 300 eV and Γ. They were interpolated to 4×4×4 wavevectors, with the long-ranged forces of the Born charges. Those forces are left out in cell 3, where the filled and empty levels at that k-point, which may be a defect's, lie within 0.5 eV, and the levels there are smeared by 0.05 eV. A mode's diffusivity sums its couplings to the others by the heat flux, and we gave that sum's delta function a Gaussian's standard deviation of 0.55 to 0.58 meV, which is four spacings of the lower half of the modes. The modes have Bose–Einstein statistics, and the structure is frozen at every temperature. Anharmonicity, the long free paths of sound waves, any electrons' heat and a film's interfaces are left out.", "known_error": "It usually reads low, and it failed its check on changes. For about 35 chalcogenide glasses and films at room temperature, it gave a median of about 0.75 of the measured value, and 0.6 to 1.15 for eight in ten. Most bulk selenides read about 0.7, as did Ge₂Sb₂Te₅, the best-measured film, while one laboratory's films and two Te-rich glasses mostly read high. It followed the changes among bulk Ge–Ga–Se glasses, but among like tellurides it did worse than assuming none. Other temperatures are unchecked, and many such glasses soften or crystallise below 600 K.", "numerical_tests": "In tests on about ten chalcogenide cells, another k-point moved the value at 300 K by up to 4%, and the recommended 500 eV by about 1% at most. Leaving out the Born charges' forces lowered it by 2 to 6%. VASP's force constants, with our own sum, gave 7% more in one cell. Twice the atoms moved GeSe₂'s by −1 ± 3%.", "at_300_k_w_per_m_k": 0.202, "its_standard_error_over_the_cells": 0.005, "by_cell_at_300_k_w_per_m_k": {"1": 0.184, "2": 0.213, "3": 0.203, "4": 0.198, "5": 0.196, "6": 0.215}, "thermal_diffusivity_at_300_k_mm2_per_s": 0.134, "by_temperature_w_per_m_k": {"100 K": 0.173, "150 K": 0.188, "200 K": 0.196, "250 K": 0.199, "300 K": 0.202, "400 K": 0.204, "500 K": 0.205, "600 K": 0.206}}, "minimum_thermal_conductivity": {"method": "Cahill and Pohl's formula, for comparison, with the speeds of sound from Voigt's averages of VASP's r²SCAN+rVV10 elastic constants. For those a learned potential proposed how the ions follow a strain.", "known_error": "It reads high. For about 35 chalcogenides, the value at 300 K was a median 1.3 times the measured one, and 1.1 to 2.1 for eight in ten. Such cells' Young's moduli average about 14% under the measured ones, so the speeds are probably a little low.", "longitudinal_and_transverse_speeds_km_per_s": [3.07, 1.72], "at_300_k_w_per_m_k": 0.41, "at_high_temperature_w_per_m_k": 0.42}, "thermodynamics": {"method": "Our harmonic sums over the same r²SCAN+rVV10 modes of our DFT code, at constant volume.", "known_error": "They weren't checked against measurements. They leave out anharmonicity, expansion, the glass transition and the configurational entropy.", "heat_capacity_j_per_g_k": {"100 K": 0.245, "150 K": 0.314, "200 K": 0.352, "250 K": 0.374, "300 K": 0.388, "400 K": 0.403, "500 K": 0.41, "600 K": 0.414}, "vibrational_entropy_at_300_k_j_per_k_and_mole_of_atoms": 33.5, "zero_point_energy_mev_per_atom": 35.6}, "vibrations": {"method": "Our sums over the same harmonic r²SCAN+rVV10 modes and Allen–Feldman diffusivities of our DFT code, with the cells pooled. A participation ratio is 1 where all atoms share a mode's energy equally.", "known_error": "They weren't checked against measurements. In four cells of various glasses, VASP's wavenumbers agreed within about 5 cm⁻¹ (root mean square). So small a cell describes the lowest band poorly, and overstates a localised mode's participation ratio.", "columns": ["per cent of the modes", "their mean diffusivity in mm²/s", "per cent of the conductivity at 300 K", "their mean participation ratio at Γ", "per cent of the infrared intensity at Γ, by the Born charges of cells 1, 2, 4, 5 and 6"], "by_wavenumber_per_cm": {"0 to 50": [7.9, 0.465, 29.6, 0.46, 0.7], "50 to 100": [18.7, 0.251, 37.7, 0.48, 3.1], "100 to 150": [18.3, 0.139, 20.1, 0.41, 5.9], "150 to 200": [10.4, 0.054, 4.4, 0.23, 6.6], "200 to 250": [14.9, 0.028, 3.0, 0.15, 6.6], "250 to 300": [8.6, 0.023, 1.4, 0.1, 16.7], "300 to 350": [8.7, 0.026, 1.5, 0.08, 27.1], "350 to 400": [9.9, 0.033, 2.0, 0.1, 26.4], "400 to 450": [2.7, 0.011, 0.2, 0.05, 6.8]}}, "dielectric_response": {"method": "Perturbation theory in r²SCAN+rVV10 by our DFT code, on one shifted k-point, with the ions' part from the harmonic modes at Γ. One soft mode can dominate that part in a cell, so these are medians over cells 1, 2, 4, 5 and 6.", "known_error": "These weren't checked against measurements, and defect levels in a quenched cell's gap can inflate them. In 99 chalcogenide cells the electronic constant was a median 6% above that of a method in VASP, and the static one 9%. In cells 1, 4 and 6, the program warned that the k-points may be too few for this response.", "electronic_dielectric_constant": 9.03, "static_dielectric_constant": 12.7, "mean_born_charges_e": {"As": 0.09, "Ge": 2.22, "S": -1.79}}, "run_times": ["r²SCAN+rVV10 relaxation, perturbation theory with a field and Allen–Feldman sums in our DFT code, 5 runs (100 atoms): 643 to 723 s each on 16 vCPUs (AMD EPYC).", "r²SCAN+rVV10 relaxation, perturbation theory and Allen–Feldman sums in our DFT code (100 atoms): 674 s on 16 vCPUs (AMD EPYC)."]}